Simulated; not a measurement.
{"formula": "Mn3GeC", "space_group": "Cmcm", "property": "magnetic moments under pressure", "method": {"name": "r²SCAN, from cells of slightly less and more volume with the shape and atoms relaxed, at 0 K", "program": "dft", "known_error": "In our tests of r²SCAN on three strongly magnetic metals, the net moment's fall with pressure was within 12% of the measured one in two of them, but three times too small in YFe₂, and in 29 crystals whose d ln m/d ln V was 1 or more, another meta-GGA found no magnetic order in half, and typically differed by a factor of two in the rest."}, "notes": ["r²SCAN can give V, Cr or Mn moments that are too large, or that the real metal lacks, and may then make it far too soft. In one test, on ten metals in which a third or more of the atoms were of those elements and had at least 1 μB, three bulk moduli were 24 to 43% below the measured ones, and the rest within 18%.", "The remaining notes are on the crystal's structure and ground state.", "r²SCAN can give a metal moments that are too large, or that the real one lacks, and can choose the wrong order."], "caution": "The crystal's structure or ground state is in some doubt; see the notes after the results.", "structure": {"cell": {"a": 2.95, "b": 10.315, "c": 7.769}, "sites": [["Mn", "4c", 0, 0.0405, 0.25], ["Mn", "8f", 0, 0.3725, 0.0372], ["Ge", "4c", 0, 0.7494, 0.25], ["C", "4a", 0, 0, 0]], "relaxed_in": "r²SCAN", "starting_structure": "a calculated one from the Open Quantum Materials Database"}, "values": {"log_moment_slope_with_log_volume": 1.05, "hydrostatic_bulk_modulus_GPa": 125}, "ground_state": {"method": "r²SCAN", "program": "dft", "energy_above_hull_meV_per_atom": 0, "magnetic_order": "antiferromagnetic"}, "notes_on_the_results": {"notes": ["With 2% less and more volume (steps of 0.02 in ln V), and the shape and atoms relaxed, in the same magnetic order, the pressure changes by +2.65 and −2.35 GPa, which is a bulk modulus of 125 GPa. Each 1% of volume changes a by 0.29%, b by 0.40% and c by 0.30%.", "The integral of the spin density's size, which is 1.91 μB per atom, changes by −2.11% when squeezed and by +2.09% when stretched, so d ln m/d ln V is 1.05.", "The remaining notes are on the crystal's structure and ground state.", "In its magnetic order, a distortion shifts atoms by up to 0.03 Å, which is averaged out in the structure that is given."]}, "run_times": {"this_property": ["r²SCAN relaxation in a fixed cell, 9 runs (20 atoms, 432 k-points, spin-polarised): from 47 s (2 steps) to 3.5 min (5 steps) on 16 vCPUs, summing to 19 min."]}}